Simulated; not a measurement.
{"material": "amorphous SiO₂/largely crystalline HfO₂ with an oxide layer of 50% Al and 50% Po", "family": "dipole layers between amorphous silica and largely crystalline hafnia", "design": {"dopant": "Al", "codopant": "Po", "share": 50}, "added_cations_1e14_per_cm2": {"Al": 3.63, "Po": 3.63}, "method": "Learned potentials made this structure. NEP89 quenched the two films, and PET-MAD relaxed them, and then, with every mass set to 25 u, melted the middle of the stack at 5000 K, held it at 3200 K for 4.5 ps, cooled it to 1400 K in 9 ps and then to 100 K, and relaxed it. r²SCAN at 500 eV (PAW, Γ point, dipole correction) then relaxed it for up to 12 steps, towards 0.12 eV/Å. Atoms tagged 0 stayed where the potentials put them, and those tagged 2 moved as one body. The undoped stacks' and crystalline oxides' values were calculated beforehand in the DFT code, with the same PAW files. A threshold shift is the vacuum step of a blank, which is the same stack with a layer of HfO₂, less this stack's.", "check_against_measurements": "This method missed its check: for six elements, differences between mean shifts were 0.32 V off, where 0.25 was allowed and predicting no change gives 0.44. That supports a large change's direction, and not its size. The other quantities are unchecked. Measured with Al alone, in other stacks: +40 mV for each 10¹⁴/cm² (Suarez-Segovia et al., IEEE Electron Device Letters), and +0.12 V for 0.56 nm of its oxide (Zheng et al., IEEE Transactions on Electron Devices, 2022). No measured shift was compared for Po.", "limits": "There is no silicon channel, gate metal or fixed charge, and the layer was put at the interface by hand. The potentials have no explicit long-range electrostatics. PET-MAD's energies favour large dipoles more than r²SCAN's do, so it probably exaggerates differences between layers. The slab's free faces can set its gap. The melt's height is fixed by an assumed volume for each oxide, which the added thickness mostly repeats.", "note": "This is one small glass. Its step scatters from glass to glass by 0.6 to 1.2 V, depending on the layer, so only the mean of many is a prediction. A state's shares are as the DFT code divides it among the atoms, and another division would give other shares.", "zero_of_the_shifts": "The blank only adds HfO₂ to HfO₂, which should shift nothing, yet its vacuum step lies 0.26 ± 0.05 V from that of the stack with no layer, for an unknown cause. So the zero of these shifts is unsure by about that much, and those from the blank were mostly more negative than the measured ones.", "threshold_shift_of_all_cells_V": {"mean": -0.625, "standard_error": 0.078, "cells": 123, "mean_from_the_stack_with_no_layer": -0.358}, "r2SCAN": {"vacuum_step_hafnia_less_silica_eV": -1.052, "slab_gap_eV": 3.519, "highest_filled_state_shares": {"Si": 0.0, "O": 0.96, "Hf": 0.03, "Al": 0.01, "Po": 0.0}, "lowest_empty_state_shares": {"Si": 0.05, "O": 0.47, "Hf": 0.01, "Al": 0.01, "Po": 0.46}, "threshold_shift_V": -0.321, "largest_force_left_eV_per_angstrom": 0.066, "dopants": {"Al": {"effective_coordination_number": 4.37, "oxygen_bond_angstrom": 1.812, "share_of_its_oxygens_on_Si": 0.0, "share_of_its_oxygens_on_Hf": 0.93}, "Po": {"effective_coordination_number": 3.38, "oxygen_bond_angstrom": 2.036, "share_of_its_oxygens_on_Si": 0.71, "share_of_its_oxygens_on_Hf": 0.21}}, "Si_O_Si_bridges": 41, "oxygens_on_one_Si": 14, "O_O_bonds": 0}, "structure_from_the_learned_potentials": {"cell_angstrom": [10.5, 10.5, 29.0], "elements": "Si Si Si O Si O Si O O O O Si Si Si Si O O Si O Si Si O O Si O Si O O Si O O Si O Si O Si Si O Si Si Si O O O O O O O O Si O O O O Si O O O O O O O O O O O O O O O O O O Hf Hf O O O O O O O O O Hf O O O O O O O O Hf O O O Hf O Hf O O Hf O Hf Hf Hf O O O Hf O O Hf Hf O O Hf O O Hf Hf O O O Hf Hf O O Hf Hf O Hf O O O O Hf Hf O O Hf O O Al O Po Al O O O O O O O O O Al Al Po O Po O O O Po", "tags": "1011110001110111010111011010011010000100011100000101010010010000010101112111121121112221222121112212112211222222221122221121211112112121121212211111111111111111111111", "positions_angstrom": [[4.185, 7.285, 10.252], [4.583, 10.281, 6.15], [6.843, 2.604, 12.779], [3.543, 8.708, 9.858], [9.784, 8.853, 12.205], [8.241, 3.921, 10.157], [7.96, 3.932, 8.536], [3.571, 0.845, 5.392], [2.392, 4.998, 7.654], [0.888, 1.989, 10.86], [5.664, 6.996, 9.642], [8.375, 5.296, 11.045], [2.43, 1.911, 5.909], [2.588, 9.856, 10.495], [4.881, 2.194, 10.636], [3.097, 0.766, 9.904], [4.439, 0.126, 7.753], [1.953, 2.605, 11.959], [9.932, 1.533, 7.408], [0.865, 1.617, 14.689], [0.075, 0.604, 10.606], [4.304, 7.134, 11.864], [4.771, 2.489, 8.931], [9.02, 3.683, 14.435], [6.072, 3.071, 11.396], [3.667, 1.329, 8.555], [3.175, 6.174, 9.702], [2.744, 3.464, 5.481], [8.448, 7.494, 6.707], [0.312, 7.954, 13.028], [1.059, 9.973, 9.927], [3.612, 7.319, 6.437], [5.643, 9.143, 12.922], [7.721, 10.218, 5.969], [0.664, 5.128, 5.788], [2.115, 6.365, 8.486], [6.062, 6.389, 8.176], [5.321, 6.238, 14.41], [2.249, 4.91, 6.029], [8.604, 1.15, 8.262], [9.87, 1.815, 5.805], [3.532, 2.645, 11.471], [9.682, 8.336, 10.65], [8.465, 6.336, 9.795], [9.361, 3.34, 5.467], [0.924, 1.578, 5.34], [7.606, 2.42, 8.077], [9.434, 7.773, 7.985], [8.337, 8.736, 5.667], [9.756, 7.254, 9.459], [4.711, 6.505, 7.315], [5.825, 3.102, 13.958], [7.852, 10.403, 7.581], [10.144, 10.448, 12.026], [9.651, 4.77, 6.211], [9.295, 4.494, 7.783], [0.706, 6.535, 9.282], [6.132, 10.405, 5.623], [3.072, 6.178, 5.381], [9.785, 5.509, 11.796], [4.128, 8.732, 5.851], [7.008, 7.414, 7.401], [8.808, 6.131, 5.877], [6.715, 4.896, 8.165], [2.352, 7.602, 7.447], [1.696, 1.716, 13.296], [8.712, 0.802, 5.225], [8.182, 3.505, 13.034], [2.51, 1.845, 7.536], [9.181, 0.837, 9.754], [7.098, 5.774, 11.971], [9.861, 2.311, 14.585], [8.729, 1.654, 23.701], [1.698, 7.05, 19.975], [7.016, 7.166, 19.913], [5.314, 8.284, 19.876], [4.279, 2.031, 16.591], [8.699, 3.404, 21.747], [10.099, 1.546, 20.188], [4.297, 7.292, 16.982], [1.045, 8.64, 23.775], [9.203, 0.539, 17.672], [0.698, 5.201, 20.261], [5.803, 5.188, 20.112], [4.854, 5.142, 22.231], [8.733, 8.646, 23.711], [8.696, 10.393, 21.755], [10.03, 4.937, 14.444], [5.974, 3.395, 21.935], [3.484, 1.646, 23.713], [8.702, 6.904, 21.746], [7.15, 1.684, 19.631], [0.729, 6.898, 21.946], [0.517, 3.31, 19.484], [9.118, 8.605, 16.487], [6.509, 3.781, 17.832], [3.485, 8.637, 23.701], [7.443, 6.895, 23.328], [1.995, 1.878, 18.873], [10.109, 5.15, 22.232], [1.242, 4.263, 17.873], [9.705, 6.049, 16.817], [7.438, 3.4, 23.327], [3.45, 6.876, 21.753], [4.886, 5.571, 18.124], [3.133, 0.42, 19.515], [10.109, 8.645, 22.244], [3.444, 10.399, 21.756], [3.445, 3.386, 21.747], [3.483, 5.133, 23.707], [10.11, 1.648, 22.24], [1.042, 1.648, 23.77], [1.04, 5.148, 23.765], [7.441, 10.397, 23.335], [3.763, 8.969, 13.549], [8.776, 6.274, 19.215], [0.722, 3.398, 21.949], [2.194, 10.393, 23.345], [6.294, 8.643, 23.759], [0.723, 10.395, 21.961], [8.551, 0.41, 19.548], [5.785, 3.134, 19.637], [6.288, 5.146, 23.757], [7.996, 3.848, 15.708], [8.73, 5.154, 23.698], [2.86, 3.455, 16.952], [6.015, 2.939, 15.989], [1.077, 7.159, 18.042], [8.334, 8.901, 12.929], [2.193, 6.889, 23.338], [8.292, 4.95, 17.675], [4.045, 10.08, 15.077], [4.853, 1.647, 22.237], [2.65, 8.93, 19.55], [6.291, 1.652, 23.76], [8.036, 8.863, 19.313], [9.277, 3.61, 18.632], [4.861, 8.641, 22.235], [9.631, 7.817, 18.282], [5.968, 10.396, 21.951], [4.627, 1.565, 20.171], [2.193, 3.394, 23.336], [5.975, 6.892, 21.936], [4.048, 3.78, 18.691], [4.78, 0.339, 16.425], [4.226, 10.09, 17.961], [8.89, 10.439, 15.769], [3.784, 6.365, 15.514], [2.259, 5.39, 15.904], [1.712, 2.399, 15.776], [2.671, 9.756, 12.081], [6.475, 0.986, 16.187], [7.284, 1.061, 12.872], [3.436, 6.505, 19.126], [0.028, 8.403, 20.071], [1.684, 4.162, 12.246], [2.961, 7.376, 14.325], [4.041, 8.294, 18.534], [0.924, 5.749, 16.977], [5.209, 5.371, 12.659], [5.381, 0.69, 10.88], [6.914, 9.924, 11.681], [4.544, 4.633, 16.264], [0.409, 0.118, 15.163], [6.705, 6.448, 18.014], [0.795, 5.863, 13.131]]}, "structure_after_r2SCAN": {"cell_angstrom": [10.5, 10.5, 29.0], "elements": "Si Si Si O Si O Si O O O O Si Si Si Si O O Si O Si Si O O Si O Si O O Si O O Si O Si O Si Si O Si Si Si O O O O O O O O Si O O O O Si O O O O O O O O O O O O O O O O O O Hf Hf O O O O O O O O O Hf O O O O O O O O Hf O O O Hf O Hf O O Hf O Hf Hf Hf O O O Hf O O Hf Hf O O Hf O O Hf Hf O O O Hf Hf O O Hf Hf O Hf O O O O Hf Hf O O Hf O O Al O Po Al O O O O O O O O O Al Al Po O Po O O O Po", "tags": "1011110001110111010111011010011010000100011100000101010010010000010101112111121121112221222121112212112211222222221122221121211112112121121212211111111111111111111111", "positions_angstrom": [[4.191, 7.268, 10.261], [4.583, 10.281, 6.15], [6.893, 2.539, 12.744], [3.567, 8.697, 9.86], [9.857, 8.851, 12.183], [8.263, 3.915, 10.146], [7.96, 3.932, 8.536], [3.571, 0.845, 5.392], [2.392, 4.998, 7.654], [0.933, 2.017, 10.858], [5.668, 6.969, 9.65], [8.41, 5.274, 11.054], [2.43, 1.911, 5.909], [2.616, 9.846, 10.5], [4.935, 2.122, 10.616], [3.147, 0.758, 9.922], [4.439, 0.126, 7.753], [2.023, 2.613, 11.953], [9.932, 1.533, 7.408], [0.902, 1.497, 14.658], [0.112, 0.629, 10.598], [4.329, 7.079, 11.865], [4.771, 2.489, 8.931], [9.08, 3.553, 14.406], [6.128, 3.008, 11.362], [3.667, 1.329, 8.555], [3.167, 6.172, 9.709], [2.744, 3.464, 5.481], [8.448, 7.494, 6.707], [0.426, 7.921, 12.913], [1.097, 9.998, 9.912], [3.612, 7.319, 6.437], [5.652, 9.11, 12.955], [7.721, 10.218, 5.969], [0.664, 5.128, 5.788], [2.115, 6.365, 8.486], [6.062, 6.389, 8.176], [5.354, 6.103, 14.358], [2.249, 4.91, 6.029], [8.604, 1.15, 8.262], [9.87, 1.815, 5.805], [3.613, 2.591, 11.494], [9.682, 8.376, 10.616], [8.473, 6.346, 9.826], [9.361, 3.34, 5.467], [0.924, 1.578, 5.34], [7.606, 2.42, 8.077], [9.434, 7.773, 7.985], [8.337, 8.736, 5.667], [9.758, 7.259, 9.459], [4.711, 6.505, 7.315], [5.869, 3.052, 13.905], [7.852, 10.403, 7.581], [10.2, 10.456, 12.012], [9.651, 4.77, 6.211], [9.295, 4.494, 7.783], [0.707, 6.539, 9.282], [6.132, 10.405, 5.623], [3.072, 6.178, 5.381], [9.824, 5.462, 11.795], [4.128, 8.732, 5.851], [7.008, 7.414, 7.401], [8.808, 6.131, 5.877], [6.715, 4.896, 8.165], [2.352, 7.602, 7.447], [1.744, 1.722, 13.282], [8.712, 0.802, 5.225], [8.25, 3.411, 12.996], [2.51, 1.845, 7.536], [9.207, 0.849, 9.751], [7.124, 5.697, 11.998], [9.889, 2.163, 14.562], [8.832, 1.489, 23.657], [1.79, 6.881, 19.938], [7.103, 6.995, 19.88], [5.409, 8.112, 19.814], [4.335, 1.867, 16.527], [8.802, 3.24, 21.702], [10.191, 1.375, 20.138], [4.358, 7.134, 16.929], [1.148, 8.475, 23.73], [9.283, 0.388, 17.609], [0.756, 5.035, 20.214], [5.895, 5.021, 20.061], [4.957, 4.978, 22.187], [8.836, 8.482, 23.666], [8.8, 10.229, 21.71], [10.113, 4.78, 14.414], [6.077, 3.231, 21.89], [3.587, 1.482, 23.669], [8.805, 6.74, 21.701], [7.245, 1.507, 19.584], [0.832, 6.734, 21.901], [0.595, 3.142, 19.446], [9.294, 8.445, 16.43], [6.584, 3.603, 17.78], [3.588, 8.473, 23.657], [7.546, 6.731, 23.283], [2.098, 1.713, 18.839], [10.212, 4.986, 22.188], [1.344, 4.112, 17.856], [9.777, 5.865, 16.777], [7.541, 3.235, 23.283], [3.553, 6.711, 21.709], [4.968, 5.41, 18.078], [3.228, 0.244, 19.48], [10.212, 8.481, 22.2], [3.547, 10.234, 21.712], [3.548, 3.222, 21.703], [3.586, 4.969, 23.663], [10.213, 1.483, 22.195], [1.146, 1.484, 23.725], [1.143, 4.984, 23.721], [7.544, 10.233, 23.291], [3.755, 8.837, 13.533], [8.847, 6.088, 19.18], [0.825, 3.233, 21.904], [2.297, 10.229, 23.3], [6.397, 8.479, 23.714], [0.826, 10.231, 21.917], [8.65, 0.243, 19.502], [5.87, 2.961, 19.597], [6.392, 4.982, 23.712], [8.041, 3.702, 15.659], [8.833, 4.99, 23.654], [2.925, 3.284, 16.924], [6.072, 2.783, 15.945], [1.159, 6.971, 18.007], [8.425, 8.886, 12.943], [2.296, 6.725, 23.294], [8.363, 4.775, 17.638], [4.004, 9.924, 15.073], [4.956, 1.483, 22.193], [2.734, 8.757, 19.503], [6.394, 1.488, 23.716], [8.13, 8.69, 19.248], [9.375, 3.437, 18.558], [4.964, 8.477, 22.19], [9.713, 7.631, 18.249], [6.072, 10.232, 21.906], [4.714, 1.398, 20.122], [2.296, 3.229, 23.292], [6.078, 6.728, 21.892], [4.145, 3.602, 18.639], [4.832, 0.179, 16.375], [4.329, 9.927, 17.923], [9.008, 10.251, 15.735], [3.823, 6.203, 15.478], [2.298, 5.225, 15.832], [1.722, 2.228, 15.796], [2.71, 9.731, 12.082], [6.512, 0.829, 16.072], [7.318, 0.99, 12.854], [3.53, 6.341, 19.087], [0.122, 8.234, 20.02], [1.829, 4.192, 12.239], [2.977, 7.196, 14.266], [4.123, 8.131, 18.489], [0.992, 5.571, 16.943], [5.234, 5.291, 12.612], [5.497, 0.626, 10.791], [6.945, 9.841, 11.722], [4.6, 4.478, 16.217], [0.477, -0.031, 15.065], [6.786, 6.283, 17.964], [0.826, 5.809, 13.144]]}, "run_times": ["melt and quench of 2 cells with the learned potential PET-MAD, 64 runs (166 atoms): 2,505 to 5,119 s each on 4 vCPUs (AMD EPYC, Intel Xeon).", "r²SCAN relaxation, 127 runs (166 atoms): 404 to 3,787 s each on 16 vCPUs (AMD EPYC, Intel Xeon).", "HSE06 single point, 4 runs (166 atoms): 652 to 1,815 s each on 16 vCPUs (AMD EPYC, Intel Xeon)."]}